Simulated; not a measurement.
{"formula": "Rb2CePaTe4", "space_group": "P2/m", "property": "band gap", "method": {"name": "HSE06, without phonons or spin–orbit coupling", "program": "dft", "known_error": "In our tests HSE06 and r²SCAN disagreed on which magnets are half-metals, as on Co₂MnSi and Co₂FeSi, and we have no test of one spin's gap against measurement."}, "notes": ["HSE06 exaggerates a metal's splitting of the spins, and can make a half-metal of one that really has no such gap, or no moments.", "The calculation keeps the crystal's symmetry, so it could miss a gap that needs orbitals or charges to order, or atoms to pair.", "The remaining notes are on the crystal's structure and ground state.", "Few compounds of Pa have been made, so a missing competing phase is likelier than usual.", "r²SCAN leaves the 4f electron of trivalent Ce at the Fermi level, which can make an insulator a metal. A partly filled 4f shell has several states in r²SCAN, and a calculation can end in one that is up to 0.1 eV per atom above the lowest.", "A partly filled 5f shell has several states in r²SCAN, and a calculation can end in one that is up to 0.1 eV per atom above the lowest, with another gap and another ranking of the magnetic orders. In our tests, r²SCAN's volumes for metals with moments on uranium, plutonium or americium ran from 6% too small to 15% too large.", "The ground state's moments on protactinium are the spins alone, without the orbital moments that spin–orbit coupling brings. The real moments on protactinium, and their order, may be quite different, and in many such metals they vanish.", "DFT can miss strong correlation in the 5f bands of protactinium, so the real states at the Fermi level may be quite different.", "r²SCAN+rVV10 can give a metal moments that are too large, or that the real one lacks, and can choose the wrong order."], "caution": "The crystal's structure or ground state is in some doubt; see the notes after the results.", "values": {"band_gap_eV": 0.0, "gap_of_one_spin_eV": 2.25}, "structure": {"cell": {"a": 8.031, "b": 4.556, "c": 8.878, "beta": 106.99}, "sites": [["Rb", "1a", 0, 0, 0], ["Rb", "1e", 0.5, 0.5, 0], ["Ce", "1f", 0, 0.5, 0.5], ["Pa", "1g", 0.5, 0, 0.5], ["Te", "2m", 0.2425, 0, 0.7094], ["Te", "2n", 0.2673, 0.5, 0.2914]], "relaxed_in": "r²SCAN+rVV10", "starting_structure": "a calculated one from the Alexandria database"}, "ground_state": {"method": "r²SCAN+rVV10", "program": "dft", "energy_above_hull_meV_per_atom": 16, "band_gap_eV": 0.0, "band_gap_with_spin_orbit_eV": 0.0, "magnetic_order": "ferromagnetic", "kind_of_order_is_decided_in_this_method": false}, "notes_on_the_results": {"notes": ["The valence and conduction bands overlap, by at least 0.26 eV.", "It is a half-metal in HSE06: the minority spin has a gap of 2.25 eV, with the Fermi level about 2.1 eV above the gap's lower edge.", "In r²SCAN+rVV10 it is a half-metal too.", "The remaining notes are on the crystal's structure and ground state.", "The magnetic order is undecided, since an order that lay near or below parallel spins in rougher runs has no final run on this structure.", "Spin–orbit coupling takes the ground state's density of states at the Fermi level from 0.29 to 0.62 per eV per atom. So large a change may come from a sharp peak, and is then unreliable."]}, "run_times": {"this_property": ["HSE06 single point with band energies, with its SCF unconverged, 2 runs (8 atoms, 50 k-points, bands at 12 k-points, spin-polarised): 1.9 to 3.2 min each on 16 vCPUs (Intel Xeon).", "HSE06 single point with band energies, with its SCF unconverged, 4 runs (8 atoms, 50 k-points, bands at 12 k-points, spin-polarised): 39 s to 2.5 min each on 32 vCPUs, summing to 6.8 min.", "PBEsol+U single point, 3 runs (8 atoms, 12 k-points, spin-polarised): 36 s to 1.7 min each on 4 vCPUs, summing to 3.3 min.", "PBEsol+U search for the lowest filling of the orbitals (8 atoms, 12 k-points, spin-polarised, light settings): 2.4 min on 4 vCPUs (Intel Xeon).", "HSE06 single point with band energies (8 atoms, 50 k-points, bands at 12 k-points, spin-polarised): 9.8 min on 32 vCPUs (Intel Xeon).", "Together these used 11 vCPU-hours."]}}